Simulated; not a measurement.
{"formula": "RbSc3F10", "space_group": "Pmma", "property": "effective masses", "method": {"name": "r²SCAN without spin–orbit coupling or phonons, as the bare bands' conductivity masses, averaged over each edge's carriers at 300 K", "program": "The DFT code and BoltzTraP2 26.3.1", "known_error": "We have no test on bands as narrow as its holes', whose masses depend strongly on the functional, and whose real carriers often hop as small polarons, while in our tests the electrons' masses of 12 semiconductors were 8% off HSE06's."}, "notes": ["A carrier's mass is the harmonic mean over directions.", "The distance to the next band is the least at one k-point, among the states within 0.1 eV of the edge.", "Values are capped at 50 mₑ. A heavier mass is only rough, and the interpolation's noise can make it far too light.", "Coordinates of k are in the reciprocal axes of the conventional cell.", "The remaining notes are on the crystal's structure and ground state.", "The gap of a halide in r²SCAN is typically 25 to 35% too narrow, by our tests."], "values": {"electron_mass_mₑ": 2.9, "electron_masses_by_direction_mₑ": {"along a": 1.6, "along c": 4.7, "along b": 5.2}, "electron_density_of_states_mass_mₑ": 3.3, "effective_density_of_conduction_states_at_300_K_per_cm3": 1.5e+20, "conduction_bottom_at": "zone-boundary point k = (0, 0, 0.5)", "distance_to_the_next_conduction_band_eV": 0.03, "hole_mass_mₑ": 5.1, "hole_masses_by_direction_mₑ": {"along c": 1.8, "along b": 29, "along a": "over 50"}, "hole_density_of_states_mass_mₑ": 11, "effective_density_of_valence_states_at_300_K_per_cm3": 9e+20, "valence_top_at": "Γ", "distance_to_the_next_valence_band_eV": 0.0}, "structure": {"cell": {"a": 7.921, "b": 7.587, "c": 6.605}, "sites": [["Rb", "2e", 0.25, 0, 0.0145], ["Sc", "2b", 0, 0.5, 0], ["Sc", "4h", 0, 0.2299, 0.5], ["F", "2d", 0, 0.5, 0.5], ["F", "2f", 0.25, 0.5, 0.0745], ["F", "4i", 0.0215, 0, 0.677], ["F", "4k", 0.25, 0.2193, 0.4381], ["F", "8l", 0.0467, 0.3044, 0.8024]], "relaxed_in": "r²SCAN", "starting_structure": "a calculated one from the Materials Cloud three-dimensional crystals database, as copied in the data set Massive Atomic Diversity"}, "ground_state": {"method": "r²SCAN", "program": "dft", "energy_above_hull_meV_per_atom": 2, "magnetic_order": "none"}, "notes_on_the_results": {"notes": ["Holes, whose edge lies at Γ: 1.82 mₑ along c, 28.6 along b and 310 along a, with a harmonic mean of 5.12. Their density-of-states mass, with all bands and valleys, is 10.9 mₑ. At the edge's own wavevector, the next band lies 0.02 eV lower. Among the states within 0.1 eV of the edge, that vertical distance falls to zero."]}, "run_times": {"this_property": ["r²SCAN single point with band energies, 5 runs (28 atoms, 36 k-points): from 10 s (bands at 35 k-points) to 32 s (bands at 320 k-points) on 16 vCPUs (AMD EPYC), summing to 2.0 min.", "BoltzTraP2, band interpolation and Boltzmann transport (28 atoms, 11 bands, 435 irreducible k-points): 6 s on 4 vCPUs (Intel Xeon).", "Together these used 32 vCPU-minutes."]}}